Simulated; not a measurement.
{"material": "amorphous Sb₅Se₇₂Te₂₃", "nominal_atomic_percent": {"Sb": 5.0, "Se": 72.0, "Te": 23.0}, "how_its_cells_were_made": "A learned potential (a NEP) cooled 6 melts of about 100 atoms (starting temperature 1200 K) at 0.7 K/ps, under 0.3 GPa, and another, PET-MAD, annealed them. VASP, in r²SCAN+rVV10 without spin, then relaxed each glass's atoms and volume at 0 K. The melts were cooled under a load, which was chosen to bring six trial glasses near their measured densities. So fast a quench leaves more disorder than a real glass has, and the composition may really crystallise or unmix.", "cell": "Number 6 of 6. One cell's values scatter about the glass's.", "atoms_in_the_cell": {"Sb": 6, "Se": 73, "Te": 23}, "structure": {"method": "A learned potential's quench, last relaxed in r²SCAN+rVV10 by our DFT code.", "cubic_cell_side_angstrom": 14.659, "positions_angstrom": {"Sb": [[11.45, 7.81, 6.44], [13.74, 10.99, 1.63], [1.06, 6.35, 8.01], [10.62, 6.06, 1.08], [0.22, 10.25, 5.07], [13.9, 3.41, 12.49]], "Se": [[14.04, 0.05, 4.64], [1.22, 5.13, 1.61], [4.79, 0.62, 3.41], [10.61, 9.71, 1.24], [2.84, 6.23, 6.06], [1.02, 1.7, 3.77], [1.36, 2.05, 11.66], [0.42, 14.61, 12.0], [5.77, 14.61, 12.03], [5.56, 13.86, 1.71], [9.32, 13.19, 12.78], [10.51, 1.85, 4.68], [2.64, 2.36, 0.25], [1.94, 8.65, 1.9], [5.54, 4.28, 6.18], [2.99, 3.56, 2.21], [8.36, 5.42, 12.36], [7.96, 7.73, 12.05], [10.96, 1.67, 14.12], [8.48, 14.26, 3.88], [12.6, 10.98, 4.01], [10.54, 5.22, 13.23], [5.25, 12.39, 8.93], [1.32, 13.0, 7.55], [4.04, 13.48, 13.03], [9.26, 14.64, 10.92], [12.96, 8.85, 9.51], [11.88, 5.63, 7.95], [8.81, 7.91, 3.65], [13.25, 6.42, 0.22], [14.07, 7.89, 5.88], [2.8, 4.63, 9.23], [10.79, 6.48, 4.24], [6.92, 2.58, 5.36], [3.99, 9.47, 7.49], [1.33, 11.26, 13.33], [2.91, 5.72, 13.56], [1.0, 12.48, 2.37], [5.37, 5.45, 13.56], [14.59, 11.1, 7.53], [14.54, 5.55, 11.17], [9.28, 3.5, 9.95], [12.46, 13.11, 0.67], [0.18, 5.84, 3.54], [14.14, 10.26, 11.03], [5.57, 9.25, 2.81], [7.95, 5.31, 1.74], [7.64, 12.54, 9.04], [4.62, 1.65, 10.76], [12.47, 2.5, 10.47], [0.41, 1.5, 0.65], [12.98, 1.08, 6.38], [11.83, 3.82, 1.77], [13.88, 4.57, 7.25], [9.73, 8.48, 10.68], [4.05, 12.03, 5.11], [4.92, 9.83, 11.68], [7.11, 10.22, 5.99], [10.21, 12.82, 6.36], [3.0, 8.46, 5.48], [7.11, 12.54, 3.0], [0.8, 14.03, 14.4], [6.06, 1.77, 8.93], [9.94, 1.88, 8.35], [1.49, 3.04, 5.67], [10.83, 9.32, 13.6], [5.82, 3.22, 13.84], [5.19, 7.7, 8.31], [6.88, 11.04, 11.93], [12.63, 13.25, 9.59], [4.55, 13.54, 7.07], [3.02, 14.01, 4.34], [7.11, 3.89, 9.03]], "Te": [[13.33, 8.47, 13.44], [14.64, 0.39, 8.43], [7.82, 13.83, 6.54], [2.23, 8.21, 13.85], [6.59, 8.75, 0.59], [8.54, 6.84, 7.68], [2.95, 11.56, 11.43], [11.71, 0.33, 11.66], [7.24, 11.32, 14.52], [3.36, 10.73, 2.22], [9.34, 10.24, 4.73], [8.83, 0.49, 14.62], [10.21, 12.28, 1.5], [7.07, 6.33, 5.36], [8.14, 9.7, 8.29], [9.29, 3.29, 6.23], [12.21, 6.88, 11.04], [2.43, 1.78, 7.64], [12.83, 4.26, 4.07], [3.96, 6.64, 10.34], [10.81, 11.72, 8.58], [7.12, 2.98, 1.52], [1.75, 8.73, 10.67]]}}, "density": {"method": "The volume that VASP's r²SCAN+rVV10 gave after the learned potential's quench.", "known_error": "It was about 4% under the measured density in 32 chalcogenide glasses and films.", "g_per_cm3": 4.97}, "thermal_conductivity": {"method": "Calculated by the harmonic theory of Allen and Feldman, in r²SCAN+rVV10 without spin, by our plane-wave PAW DFT code. That relaxed the cell's atoms again at its volume, to 0.003 eV/Å, and found its force constants by perturbation theory, at 300 eV and Γ. They were interpolated to 4×4×4 wavevectors. The long-ranged forces of the Born charges are left out in this cell, where the filled and empty levels at that k-point, which may be a defect's, lie within 0.5 eV, and the levels there are smeared by 0.05 eV. A mode's diffusivity sums its couplings to the others by the heat flux, and we gave that sum's delta function a Gaussian's standard deviation of 0.3 meV, which is four spacings of the lower half of the modes. The modes have Bose–Einstein statistics, and the structure is frozen at every temperature. Anharmonicity, the long free paths of sound waves, any electrons' heat and a film's interfaces are left out.", "known_error": "It usually reads low, and it failed its check on changes. For about 35 chalcogenide glasses and films at room temperature, it gave a median of about 0.75 of the measured value, and 0.6 to 1.15 for eight in ten. Most bulk selenides read about 0.7, as did Ge₂Sb₂Te₅, the best-measured film, while one laboratory's films and two Te-rich glasses mostly read high. It followed the changes among bulk Ge–Ga–Se glasses, but among like tellurides it did worse than assuming none. Other temperatures are unchecked, and many such glasses soften or crystallise below 600 K.", "at_300_k_w_per_m_k": 0.144, "along_x_y_and_z_at_300_k_w_per_m_k": [0.149, 0.14, 0.143], "by_temperature_w_per_m_k": {"100 K": 0.135, "150 K": 0.141, "200 K": 0.143, "250 K": 0.144, "300 K": 0.144, "400 K": 0.145, "500 K": 0.145, "600 K": 0.145}}, "run_times": ["r²SCAN+rVV10 relaxation, perturbation theory and Allen–Feldman sums in our DFT code (102 atoms): 1,255 s on 16 vCPUs (AMD EPYC)."]}